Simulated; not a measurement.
{"formula": "Mo2Co3Rh3", "space_group": "Pm", "property": "magnetic moments under pressure", "method": {"name": "r²SCAN, from cells of slightly less and more volume with the shape and atoms relaxed, at 0 K", "program": "dft", "known_error": "In our tests of r²SCAN on three strongly magnetic metals, the net moment's fall with pressure was within 12% of the measured one in two of them, but three times too small in YFe₂, and in 29 crystals whose d ln m/d ln V was 1 or more, another meta-GGA found no magnetic order in half, and typically differed by a factor of two in the rest."}, "notes": ["The remaining notes are on the crystal's structure and ground state.", "r²SCAN puts the magnetic metals Cr, Fe and Co too low in energy beside many of their compounds, so one that has been made can seem unstable, most of all where that element is among its competing phases.", "r²SCAN can give a metal moments that are too large, or that the real one lacks, and can choose the wrong order."], "structure": {"cell": {"a": 5.298, "b": 4.258, "c": 5.287, "beta": 119.51}, "sites": [["Mo", "1a", 0, 0, 0], ["Mo", "1b", 0.3376, 0.5, 0.6798], ["Co", "1a", 0.0113, 0, 0.5232], ["Co", "1a", 0.5043, 0, 0.0119], ["Co", "1b", 0.8482, 0.5, 0.6716], ["Rh", "1a", 0.5148, 0, 0.5162], ["Rh", "1b", 0.3389, 0.5, 0.1648], ["Rh", "1b", 0.8374, 0.5, 0.1777]], "relaxed_in": "r²SCAN", "starting_structure": "a calculated one from the Open Quantum Materials Database"}, "values": {"log_moment_slope_with_log_volume": 1.82, "hydrostatic_bulk_modulus_GPa": 248}, "ground_state": {"method": "r²SCAN", "program": "dft", "energy_above_hull_meV_per_atom": 67, "magnetic_order": "antiferromagnetic"}, "notes_on_the_results": {"notes": ["With 2% less and more volume (steps of 0.02 in ln V), and the shape and atoms relaxed, in the same magnetic order, the pressure changes by +5.20 and −4.73 GPa, which is a bulk modulus of 248 GPa. Each 1% of volume changes a by 0.34%, b by 0.33% and c by 0.33%, and the angles too.", "The integral of the spin density's size, which is 0.74 μB per atom, changes by −3.75% when squeezed and by +3.53% when stretched, so d ln m/d ln V is 1.82."]}, "run_times": {"this_property": ["r²SCAN relaxation in a fixed cell, 7 runs (16 atoms, 420 k-points, spin-polarised): from 41 s (2 steps) to 2.9 min (4 steps) on 16 vCPUs, summing to 12 min."]}}